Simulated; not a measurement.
{"formula": "RhPt2", "space_group": "Cmcm", "property": "magnetic ground state among collinear orders", "method": {"name": "r²SCAN", "program": "dft", "known_error": "On metals with no moment on V to Ni or in an f shell in our tests, it told rightly whether a magnet has a net moment or is an antiferromagnet in 4 of 7, gave moments to 7 of 18 that have no magnetic order, and made weak magnets' moments several times too large. Its competing phases and elements may have used any of our builds. Put on one zero, their energies agreed within 0.13 meV per atom in nine of ten, but about one magnetic run in fifty ended in another state."}, "notes": ["The moments are spins alone, and a site's is that within a sphere whose radius is about 0.4 of its atom's shortest bond.", "A label such as Pt1 counts that element's sites, in the structure's order.", "The values with spin–orbit coupling rest on a further run, with no atom moved and the spins started along c. All the others leave it out.", "The polarisation is averaged over about 0.1 eV.", "The magnetic orders were compared without spin–orbit coupling, which is strong on Rh, and can change which is lowest.", "r²SCAN can give a metal moments that are too large, or that the real one lacks, and can choose the wrong order."], "caution": "Some of these results are doubtful; see the notes after them.", "structure": {"cell": {"a": 3.905, "b": 11.764, "c": 3.887}, "sites": [["Rh", "4c", 0, 0.0822, 0.25], ["Pt", "4c", 0, 0.4195, 0.25], ["Pt", "4c", 0, 0.7481, 0.25]], "relaxed_in": "r²SCAN", "starting_structure": "a calculated one from the Alexandria database"}, "values": {"magnetic_order": "ferromagnetic", "kind_of_order_is_decided_in_this_method": true, "net_moment_μB_per_formula_unit": 1.68, "magnetisation_T": 0.44, "site_moments_μB": {"Rh": 0.95, "Pt1": 0.41, "Pt2": 0.38}, "spin_polarisation_at_fermi_level_percent": 10, "with_spin_orbit": {"sizes_of_spin_moments_μB": {"Rh": 0.77, "Pt": 0.31}, "net_spin_moment_μB_per_formula_unit": 1.33}, "without_it_on_the_same_k_points": {"sizes_of_spin_moments_μB": {"Rh": 0.89, "Pt": 0.37}, "net_spin_moment_μB_per_formula_unit": 1.59}, "list_of_orders": [{"order": "parallel spins", "energy_meV_per_magnetic_atom": 0}, {"order": "spins opposed in all of the Pt1–Rh pairs at 3.97 Å (0.7 μB on Rh and 0.3 μB on only half of the Pt)", "energy_meV_per_magnetic_atom": 22}, {"order": "no moments", "energy_meV_per_magnetic_atom": 31}]}, "ground_state": {"method": "r²SCAN", "program": "dft", "energy_above_hull_meV_per_atom": 6}, "notes_on_the_results": {"notes": ["By their coarse meshes of k-points, the list's energies can be several meV off.", "The crystal lies 6 meV per atom above another structure of this formula, one from Alexandria in space group Immm.", "This is the lowest state found from 34 collinear starts. The list's distances and energies, per Rh, are from rougher runs with fewer k-points, on the structure relaxed from parallel spins. With the two compared states relaxed and with the full k-points, the best other state lies 6.8 meV per Rh higher."]}}